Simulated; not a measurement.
{"formula": "Sc3ZrNi2", "space_group": "Pmc2_1", "property": "orbital make-up of the electronic states", "method": {"name": "r²SCAN, with Löwdin's projections of the states", "program": "our DFT code", "known_error": "In our tests on 61 crystals, our DFT code and VASP agreed within 0.05 eV on a centre and 1 point on a share nine times in ten, but another choice of orbitals often changes a share by 10 to 60% of itself, and typically moves a centre by 0.1 eV, or by 0.3 for an early metal's d and 0.7 for a metal's p."}, "notes": ["Our DFT code projects the states on free atoms' orbitals, made orthogonal by Löwdin's method, and our own script averages over energy, so counts and shares are approximate.", "A shell's centre is the mean energy of the middle 80% of its filled states, over all its element's atoms, and its marks are the means around their 10% and 90% points. Its count includes its share of the bonds, so a formally empty shell has one too.", "Energies are from the Fermi level, and states are counted down to −12 eV, or −17 for Sc 3d and Zr 4d. A shell may have gaps between its marks, so its centre is a mean and needn't be a level. Weight in a distant band can pull a mark far out, and the centre too.", "Densities of states are of both spins, and are converged to about 5%, except beside narrow peaks and in dips. Those at the Fermi level are averaged over about 0.1 eV, so beside a steep edge they take in its tail.", "The rest of the states lies in shells that aren't named, such as most elements' outer s, or in no orbital, as between the atoms. Most metals' empty p shells aren't projected on, so their neighbours' counts and shares take in part of that weight.", "The d shell of Sc is wide enough to take in part of the neighbours' states, so its weight in the filled states and at the Fermi level can be too high."], "structure": {"cell": {"a": 4.487, "b": 7.949, "c": 6.263}, "sites": [["Sc", "2a", 0, 0.0802, 0], ["Sc", "2a", 0, 0.3314, 0.3728], ["Sc", "2b", 0.5, 0.1614, 0.6588], ["Zr", "2b", 0.5, 0.4213, 0.028], ["Ni", "2a", 0, 0.3462, 0.7834], ["Ni", "2b", 0.5, 0.1621, 0.251]], "relaxed_in": "r²SCAN", "starting_structure": "a calculated one from the Alexandria database"}, "values": {"filled_shells": {"Sc 3d": {"electrons_per_atom": 1.9, "centre_eV": -1.52, "lower_mark_eV": -3.1, "upper_mark_eV": -0.2}, "Zr 4d": {"electrons_per_atom": 3.2, "centre_eV": -1.75, "lower_mark_eV": -3.3, "upper_mark_eV": -0.3}, "Ni 3d": {"electrons_per_atom": 8.8, "centre_eV": -2.22, "lower_mark_eV": -2.8, "upper_mark_eV": -1.6}}, "states_at_the_fermi_level_per_eV_per_atom": 0.95, "mean_states_per_eV_per_atom_in_ranges_from_the_fermi_level": {"−1.5 to 0 eV": 0.78, "−0.3 to 0 eV": 0.92, "0 to 0.3 eV": 0.89, "0 to 1.5 eV": 0.99}, "shares_at_the_fermi_level_percent": {"Sc 3d": 48, "Zr 4d": 17, "Ni 3d": 12, "the rest": 22}, "states_at_the_fermi_level_per_eV_per_atom_of_its_element": {"Sc 3d": 0.92, "Zr 4d": 0.99, "Ni 3d": 0.35}}, "ground_state": {"method": "r²SCAN", "program": "our DFT code", "energy_above_hull_meV_per_atom": 20, "magnetic_order": "none"}, "notes_on_the_results": {"notes": ["Within 1.5 eV of the Fermi level the density of states, per eV and atom and averaged over about 0.1 eV, is highest (1.60) at +1.05 eV. Within 1.5 eV of the Fermi level it is lowest (0.40) at +0.65 eV."]}, "run_times": {"this_property": ["Our DFT code, r²SCAN single point with density of states (12 atoms, 240 k-points, 1,485-point k-mesh for the density of states): 81 s on 16 vCPUs (AMD EPYC)."]}}